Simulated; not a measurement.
{"formula": "C6H8CdN10O2", "space_group": "Fdd2", "property": "relaxed structure and formation energy", "method": {"name": "r²SCAN+rVV10", "program": "dft", "known_error": "On molecular and organic crystals with hydrogen in our tests, none with a Hubbard U, it put 14 formation energies 0.1 eV per atom below their measured enthalpies, and made volumes 5% too small, on average. Its competing phases and elements may have used one too. Put on one zero, their energies agreed within 0.13 meV per atom in nine of ten, but about one magnetic run in fifty ended in another state."}, "notes": ["The hull is built from a list of measured and predicted phases of these elements, in the same method. Most of those were relaxed by a learned potential and then loosely by DFT, which in a few left the potential's cell as it was.", "The formation energy leaves out zero-point energy, which matters with so much hydrogen, and in our tests those of compounds rich in N–H bonds lay 0.06 to 0.19 eV per atom below their measured enthalpies.", "An organic compound can lie far above the hull and still keep, since its bonds change only over high barriers.", "The groups are judged by their atoms' distances, and leave out bonds to metals.", "A label such as C1 counts that element's sites, in the structure's order.", "The formation energy is relative to hcp Cd, graphite, O₂ molecules, N₂ molecules and H₂ molecules.", "Our list of phases has no other structure of this formula, so none was compared.", "The gap in r²SCAN+rVV10 is typically 20 to 30% too narrow, by our tests."], "structure": {"cell": {"a": 16.035, "b": 19.308, "c": 7.395}, "sites": [["Cd", "8a", 0, 0, 0.0002], ["C", "16b", 0.0366, 0.1427, 0.7757], ["C", "16b", 0.1039, 0.3611, 0.4036], ["C", "16b", 0.1019, 0.1931, 0.7161], ["O", "16b", 0.0487, 0.0796, 0.7772], ["N", "16b", 0.0226, 0.1285, 0.2523], ["N", "16b", 0.0359, 0.3275, 0.3334], ["N", "16b", 0.0642, 0.1854, 0.2701], ["N", "16b", 0.0724, 0.0799, 0.1791], ["N", "16b", 0.1074, 0.4267, 0.4586], ["H", "16b", 0.0418, 0.2743, 0.318], ["H", "16b", 0.0749, 0.2402, 0.6603], ["H", "16b", 0.1111, 0.4583, 0.0842], ["H", "16b", 0.1435, 0.1682, 0.62]], "relaxed_in": "r²SCAN+rVV10", "before_relaxation": {"source": "a measured one from the Crystallography Open Database", "space_group": "Fdd2", "cell": {"a": 15.916, "b": 19.127, "c": 8.201}, "sites": [["Cd", "8a", 0, 0, 0], ["C", "16b", 0.0395, 0.1422, 0.7849], ["C", "16b", 0.102, 0.3596, 0.3997], ["C", "16b", 0.1043, 0.1921, 0.7187], ["O", "16b", 0.0529, 0.0796, 0.7979], ["N", "16b", 0.0232, 0.1254, 0.2383], ["N", "16b", 0.0329, 0.3268, 0.3342], ["N", "16b", 0.0655, 0.1822, 0.2624], ["N", "16b", 0.0741, 0.0775, 0.1653], ["N", "16b", 0.1051, 0.4242, 0.4586], ["H", "16b", 0.0358, 0.2821, 0.3234], ["H", "16b", 0.0824, 0.2388, 0.7211], ["H", "16b", 0.0958, 0.4396, 0.0343], ["H", "16b", 0.1177, 0.1795, 0.6083]]}}, "values": {"formation_energy_eV_per_atom": -0.163, "energy_above_hull_meV_per_atom": 204, "cohesive_energy_eV_per_atom": 4.6, "band_gap_eV": 4.69, "gap_is_direct": false, "least_direct_gap_eV": 4.73, "density_g_per_cm3": 2.12, "volume_Å3_per_atom": 10.6, "magnetic_order": "none", "covalent_groups_of_non_metals_per_formula_unit": {"C3H4N5O": 2}, "dimensions_of_bonding": 3, "is_polar": true, "nearest_neighbours_Å": {"N–H": 1.04, "C–H": 1.09, "C–O": 1.23, "N–N": 1.29, "C–N": 1.33, "Cd–N": 2.25}, "neighbours": {"Cd": "4 N (2 at 2.25 and 2 at 2.34 Å) and 2 O at 2.39 Å [CdN₄O₂ octahedron, angles 76 to 111°]", "C1": "1 O at 1.23 Å, 1 N at 1.37 Å and 1 C at 1.50 Å", "C2": "3 N (1 at 1.33, 1 at 1.34 and 1 at 1.37 Å)", "C3": "3 H (2 at 1.09 and 1 at 1.10 Å) and 1 C at 1.50 Å", "O": "1 C at 1.23 Å and 1 Cd at 2.39 Å (C–O–Cd 126°)", "N1 and N3": "2 N at 1.29 to 1.35 Å (109 to 110° apart)", "N2": "1 H at 1.04 Å and 2 C at 1.37 Å (C–N–C 127°)", "N4 and N5": "1 C at 1.33 to 1.34 Å, 1 N at 1.35 Å (C–N–N 105°) and 1 Cd at 2.25 to 2.34 Å", "H1": "1 N at 1.04 Å, facing 1 N at 1.79 Å (N–H···N 172°)", "H2, H3 and H4": "1 C at 1.09 to 1.10 Å"}, "lowest_mixture_of_other_formulas": [{"formula": "C3H6N6", "space_group": "P2_1/c", "share_of_atoms": 0.741, "formation_energy_eV_per_atom": -0.23}, {"formula": "CdCO3", "space_group": "R-3c", "share_of_atoms": 0.123, "formation_energy_eV_per_atom": -1.547, "structure_is_from": "the Materials Project"}, {"formula": "N2", "space_group": "P4_2/mnm", "share_of_atoms": 0.049, "formation_energy_eV_per_atom": -0.047, "structure_is_from": "the Materials Project"}, {"formula": "CdCN2", "space_group": "R-3m", "share_of_atoms": 0.049, "formation_energy_eV_per_atom": -0.051, "structure_is_from": "the Materials Project"}, {"formula": "C", "share_of_atoms": 0.037}], "energy_above_that_mixture_meV_per_atom": 204}, "measured": ["Measured at an unlisted temperature: a = 15.916 Å, b = 19.127 Å and c = 8.201 Å (Liao et al., CrystEngComm, 2013; COD 7210101). The relaxed volume is 8.3% smaller. In the measured cell, the relaxed fractional coordinates put every atom but H within 0.19 Å of its measured place, and every H within 0.60 Å. A measured place of H is often rough, above all where it was found with X-rays, which hardly see H and put it too near the atom that it is bonded to.", "Measured: volume 11.56 Å³/atom (293 K, diffraction)."], "notes_on_the_results": {"notes": ["DFT reaches this structure both by itself and after a learned potential has taken the relaxation's first steps. No distortion of lower symmetry was looked for, except any that an order of spins or orbitals brings, so the crystal may be unstable against one.", "Its volume ends 8% smaller and its cell's c ends 10% shorter than in the measured structure from which it began.", "No moments survive from a start with parallel spins.", "The band gap is indirect, from a point near k = (0, 0, 0.33) to a point near k = (1, 1, 0.26). The least direct gap lies at a point near k = (0, 0, 0.62). Here k is in the reciprocal axes of the conventional cell."]}, "run_times": {"relaxation_and_ground_state": ["The learned potential PET-MAD, first guess at the structure, which DFT may not use (54 atoms): 32 s on 4 vCPUs (AMD EPYC).", "r²SCAN+rVV10 single point, 3 runs (54 atoms): from 26 s to 32 s (both of those: 3×3×3 k-mesh, spin-polarised) on 16 vCPUs (AMD EPYC), summing to 84 s.", "r²SCAN+rVV10 relaxation, 4 runs (54 atoms): from 14 s (12 k-points, 2 steps) to 55 s (3×3×3 k-mesh, 12 steps) on 16 vCPUs (AMD EPYC), summing to 2.0 min.", "r²SCAN+rVV10 single point with band energies, 2 runs (54 atoms, 3×3×3 k-mesh): 28 s (bands at 28 k-points) and 36 s (bands at 48 k-points) on 16 vCPUs (AMD EPYC).", "Together these used 74 vCPU-minutes."]}}